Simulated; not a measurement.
{"formula": "YBiSe3", "space_group": "P2_1/m", "property": "point defect", "of": {"defect": "Se on Bi's site"}, "method": {"name": "r²SCAN+rVV10 supercell at one k-point, searched from several starting structures in PBEsol, corrected for its size, and set against HSE06's band edges", "program": "VASP 6.6.1, with our DFT code for the band edges and the permittivity, and pydefect 0.10.1 for the correction", "known_error": "This sort of defect wasn't checked systematically, but donors' levels deeper than 0.1 eV were 0.4 eV from measured ones on average, and anion vacancies' 0.6 eV, and localised holes were up to 0.8 eV too deep; formation energies were 0.5 eV off for Schottky and Frenkel pairs, nearly all in halides, and a like calculation of neutral oxygen vacancies was 0.8 eV off."}, "notes": ["Charges from +1 to −3 were calculated, in a supercell of 50 atoms whose images lie 10.9 Å apart. There, at one mean-value k-point, away from Γ, VASP relaxed 20 defect structures with PBEsol, and then, with r²SCAN+rVV10, the best at each charge that the defect held. A relaxation stops, often at its first step in the second functional, once it is predicted to gain under 4 meV more in the first or 8 meV in the second, and that gain is counted. One that runs out of steps may have up to 50 meV left. The size correction (after Kumagai and Oba) uses a static permittivity of 12 to 38 by axis.", "The remaining notes are on the crystal's structure and ground state.", "Without spin–orbit coupling, the gap in r²SCAN+rVV10 of a compound of Pb, Bi or Po can be far wider than the real one, as it is in PbTe and Bi₂Te₃.", "With spin–orbit coupling a gap in r²SCAN+rVV10 is usually too narrow, so it needn't be nearer the real one than the gap without."], "caution": "Some of these results are doubtful; see the notes after them.", "structure": {"cell": {"a": 7.117, "b": 4.118, "c": 10.389, "beta": 100.81}, "sites": [["Y", "2e", 0.235, 0.25, 0.4784], ["Bi", "2e", 0.3505, 0.25, 0.8555], ["Se", "2e", 0.5559, 0.25, 0.3531], ["Se", "2e", 0.748, 0.25, -0.0154], ["Se", "2e", 0.9761, 0.25, 0.6638]], "relaxed_in": "r²SCAN+rVV10", "starting_structure": "a calculated one from the Alexandria database"}, "values": {"host_band_gap_eV": 1.92, "stable_charges": [1, 0, -1, -3], "transition_levels": [{"charges": "+1/0", "above_valence_band_eV": null, "below_conduction_band_eV": null}, {"charges": "0/-1", "above_valence_band_eV": 0.94, "below_conduction_band_eV": 0.98, "kind": "hole localised at the defect"}, {"charges": "-1/-3", "above_valence_band_eV": 1.14, "below_conduction_band_eV": 0.78}], "formation_energy_with_fermi_level_at_valence_band_top_eV": {"+1": 0.92, "0": 1.66, "-1": 2.6, "-2": 4.27, "-3": 4.89}, "formation_energy_with_fermi_level_in_mid_gap_eV": 1.64, "growth_for_these_energies": {"favours_the_defect": "most", "chemical_potentials_from_elements_at_0_K_eV": {"Se": -0.23, "Bi": -0.75}, "in_equilibrium_with": ["the phases into which the crystal would decompose, in its place", "solid Bi₂Se₃ from the Materials Project", "solid Y₂Se₃ from the Materials Project", "solid Y₈Se₁₅ (structure by analogy)"]}, "opposite_growth": {"chemical_potentials_from_elements_at_0_K_eV": {"Se": -0.73, "Bi": 0.0}, "in_equilibrium_with": ["the phases into which the crystal would decompose, in its place", "elemental Bi", "solid Bi₂Se₃ from the Materials Project"], "adds_to_formation_energy_eV": 1.24}, "unpaired_electrons": {"+1": 0, "0": 1, "-1": 0, "-3": 0}, "capture_of_a_carrier": {"charge_before": 0, "captures": "electron", "zero_phonon_line_eV": 0.98, "relaxation_energy_eV": 0.39, "mean_phonon_energy_meV": 18, "huang_rhys_factor": 21.9, "classical_barrier_to_nonradiative_capture_eV": 0.21, "emission_peak_if_radiative_eV": 0.58, "emission_width_at_300_K_eV": 0.34}}, "ground_state": {"method": "r²SCAN+rVV10", "program": "our DFT code", "energy_above_hull_meV_per_atom": 36, "magnetic_order": "none"}, "notes_on_the_results": {"notes": ["Aligned by the mean electrostatic potential, HSE06's valence-band top lies 0.17 eV below r²SCAN+rVV10's, and its conduction-band bottom 0.11 eV above r²SCAN+rVV10's, whose gap is 1.64 eV with the supercell's settings. These values leave out spin–orbit coupling, which narrows the ground state's gap by 0.78 eV. Unless it is said below, a deep level stays put while those edges move, so its depth changes by that edge's shift.", "The level (+1/0) isn't settled, since if the localised hole comes out too deep, it comes out too near the valence band. The crossing (+1/−1) doesn't depend on that, and lies 0.84 eV above the valence-band top. At the level (0/−1) the hole is localised on a pair of Se that were 3.49 Å apart. Its energy is taken from the orbital that it empties, in the distorted cell with that orbital filled, since r²SCAN would spread it out, and moves with the valence-band top from r²SCAN to HSE06. The level (−1/−3) takes more than one electron at once (negative U), and there the charge −2 lies 0.53 eV higher.", "At a charge of +1, it has 6 Se at 2.41 to 3.33 Å, where Bi had 6 Se at 2.82 to 3.15 Å. At a charge of −1, it has 4 Se at 2.41 to 3.21 Å, where Bi had 6 Se at 2.82 to 3.15 Å (of which 2 Se are now 3.39 to 3.49 Å away). At a charge of −3, it has 2 Se at 2.38 to 3.03 Å and 1 Bi at 2.71 Å, where Bi had 6 Se at 2.82 to 3.15 Å (of which 4 Se are now 3.78 to 5.06 Å away), and lies 2.3 Å off the site, and one Se atom has moved 1.1 Å away from the defect's site. At a charge of 0 the defect has the localised hole. It is shared by two Se, which close from 3.49 to 3.09 Å and hold 33% and 28% of its orbital.", "These energies put the crystal 36 meV per atom above its competing phases of other formulas, so it is taken as level with them, which narrows the chemical potentials' range or fixes them.", "At a charge of 0 the defect can capture an electron from the conduction-band bottom, which frees 0.98 eV. The atoms then move, by 8.0 amu^½ Å in mass-weighted distance, and give 0.39 eV to phonons, so the emission peaks at 0.58 eV. Of that relaxation, 0.14 eV is the correction for the cell's size, mostly for the ions' polarisation beyond it. The motion and its forces are only those within the cell. By the forces that set off that motion, the phonons' mean energy is 18 meV, and so the Huang–Rhys factor is 22. That makes the band 0.20 eV wide at half its height in the cold, and 0.34 eV at 300 K. The two states' parabolas cross 0.21 eV up, which is the classical barrier to capture without light. Any error in HSE06's gap passes into these energies. Stiff modes rule the phonons' mean energy, so the Huang–Rhys factor is a lower bound. In our tests in GaN, this method's emission peaks were 0.15 to 0.9 eV too low.", "These numbers aren't settled, and are only for information. Counted from the valence-band top, the runs put the level (+1/0) at 0.74 eV.", "With the Fermi level less than 0.29 eV below the conduction-band bottom its energy is below zero, so it would form until it had pushed the Fermi level back.", "The charge 0 is stable by only 0.10 eV, which is within this method's error, so it may not be stable at all. At a charge of −3 it has moved so far that it is really an interstitial beside a vacancy. Only the nearest neighbours are listed, so longer bonds may be left out."]}, "run_times": {"this_property": ["Our DFT code, r²SCAN single point, 2 runs (10 atoms): 10 s (36 k-points) and 18 s (144 k-points) on 4 vCPUs (AMD EPYC).", "Our DFT code, r²SCAN single point with band energies (10 atoms, 36 k-points, bands at 89 k-points): 8 s on 16 vCPUs (AMD EPYC).", "Our DFT code, r²SCAN single point with band energies, 2 runs (10 atoms, 36 k-points): 14 s (bands at 19 k-points) and 16 s (bands at 41 k-points) on 4 vCPUs (AMD EPYC).", "Our DFT code, HSE06 single point with band energies (10 atoms, 36 k-points, bands at 5 k-points): 2.4 min on 16 vCPUs (AMD EPYC).", "Our DFT code, r²SCAN single point with band energies (10 atoms, 72 k-points, bands at 4 k-points): 16 s on 4 vCPUs (AMD EPYC).", "Our DFT code, r²SCAN DFPT Γ-point phonons, permittivity and Born charges with their ground state (10 atoms, 48 k-points, further k-points of its own for the field's response): 1.7 min on 16 vCPUs (AMD EPYC).", "pydefect, finite-size charge corrections, 29 runs: 2 to 4 s each on 4 vCPUs, summing to 85 s.", "Its runs, timed or not, include those on the perfect crystal, and any on an element, but not those behind its hull of competing phases."]}}